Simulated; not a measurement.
{"formula": "B6P", "space_group": "R-3m", "property": "the gap in a hybrid made for molecules, with unscreened exchange at long range", "method": {"name": "a long-range corrected hybrid, starting from the crystal as relaxed in r²SCAN", "program": "dft", "settings": {"hybrid": "LC-wPBE"}, "run_in": "LC-ωPBE", "as_run": ["The DFT code calculated the crystal as relaxed in r²SCAN, with no atom moved, in LC-ωPBE, which has no exact exchange at short range and 100% at long range, on PBE."], "in_general": "CAM-B3LYP (Yanai et al., 2004) and LC-ωPBE (Vydrov and Scuseria, 2006) lack a crystal's screening. Spin–orbit coupling and zero-point motion are left out. Allowing for those, in our tests CAM-B3LYP's gaps were 1 to 3 eV too wide in semiconductors and main-group oxides, and LC-ωPBE's 4 to 5, reaching 5 and 7 with partly filled d shells. CAM-B3LYP was within about 1 eV in alkali halides and alkaline-earth fluorides. The DFT code gives the levels and the moments. Our own scripts find the band edges, taking levels between the k-mesh's points from a like hybrid of shorter range."}, "notes": ["The DFT code calculated the crystal as relaxed in r²SCAN, with no atom moved, in LC-ωPBE, which has no exact exchange at short range and 100% at long range, on PBE."], "values": {"band_gap_by_LC-ωPBE_in_eV": 7.76}, "structure": {"cell": {"a": 5.98, "c": 11.829}, "sites": [["B", "18h", 0.1046, 0.8954, 0.3826], ["B", "18h", 0.1555, 0.8445, 0.5284], ["P", "6c", 0, 0, 0.0949]], "relaxed_in": "r²SCAN", "starting_structure": "a calculated one from the Materials Project"}, "notes_on_the_results": {"notes": ["Band gap (LC-ωPBE): 7.76 eV, indirect, from the zone-boundary point k = (0, 0, 1.5) to the zone-boundary point k = (0.5, 0, 0.5). The least direct gap is 8.44 eV, at the zone-boundary point k = (0.5, 0, 0.5). r²SCAN's own gap is 2.67 eV, and its least direct gap is 2.74 eV. Here k is in the reciprocal axes of the conventional cell."]}, "run_times": {"this_calculation": ["LC-ωPBE single point (14 atoms, 80 k-points): 7 s on 16 vCPUs (AMD EPYC).", "The DFT code, double-range-separated hybrid single point with band energies (14 atoms, 80 k-points, bands at 4 k-points): 30 s on 16 vCPUs (Intel Xeon).", "Together these used 9.9 vCPU-minutes."]}}